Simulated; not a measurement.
{"formula": "V2Ni6Rh", "space_group": "C2/m", "property": "optical response and colour of a metal", "method": {"name": "r²SCAN", "program": "dft", "known_error": "In our tests on 21 metals, its reflectance near 633 nm missed the measured one by 4 percentage points in the median, but by 19 to 28 in copper, TiN and AuAl₂, and in an earlier test by 38 in VN."}, "notes": ["The spectrum is that of independent particles, without local fields or spin–orbit coupling. The free electrons' damping isn't calculated, but taken as 0.1 eV. The transitions between bands are smeared by 0.1 eV, and their lifetimes, which would smooth peaks and dips, are left out.", "A reflectance is a flat surface's at normal incidence, and the colour is that of its mirror reflection in daylight. They and ε are means over polarisations. The film is free-standing and has that mean ε, and the sunlight is AM1.5G. The sphere is far smaller than the wavelength, and a value for a range is a mean over photon energy.", "The lowest plasmon is taken as the first energy at which ε₁ rises through zero with an ε₂ under 2, or under 5 if that zero is sharp. The strongest peak of energy loss can lie far higher. Over 8 eV ε₁ often grazes zero, so the plasmon can be many eV wide, and another zero could have counted. Its energy hasn't been tested against measurement."], "structure": {"cell": {"a": 8.088, "b": 3.51, "c": 7.574, "beta": 109.89}, "sites": [["V", "4i", 0.3266, 0, 0.7685], ["Ni", "4i", 0.0002, 0, 0.3368], ["Ni", "4i", 0.3324, 0, 0.1145], ["Ni", "4i", 0.334, 0, 0.4466], ["Rh", "2a", 0, 0, 0]], "relaxed_in": "r²SCAN", "starting_structure": "a calculated one from the Alexandria database"}, "values": {"unscreened_plasma_energy_of_free_electrons_eV": 2.9, "least_unscreened_plasma_energy_over_polarisations_eV": 2.68, "polarisation_of_plasmon_and_onset": "in the direction in which the crystal conducts best", "lowest_plasmon_eV": 11.21, "interband_onset_eV": null, "reflectance_percent": {"450 nm": 71, "550 nm": 71, "633 nm": 69, "650 nm": 69}, "permittivity_at_633_nm": {"ε1": -7.1, "ε2": 48}, "interband_ε2": {"0.5 eV": 87, "0.75 eV": 72, "1 eV": 55, "1.25 eV": 53, "1.5 eV": 60, "2 eV": 48, "3 eV": 19, "5 eV": 6.5}, "plasmonic_quality_−ε1/ε2_at_633_nm": 0.15, "colour_CIELAB": {"L*": 87, "a*": -1, "b*": 0, "C*": 1}, "sunlight_absorbed_by_an_opaque_piece_percent": 31, "daylight_through_a_10_nm_film_percent": 9, "width_of_hyperbolic_range_eV": 0.0, "absorption_of_a_small_sphere_in_water_um2_per_um3": {"400 to 700 nm": 7.8, "700 to 1350 nm": 2.4}, "mean_interband_ε2_from_800_to_2500_nm": 62}, "ground_state": {"method": "r²SCAN", "program": "dft", "energy_above_hull_meV_per_atom": 34, "magnetic_order": "none"}, "notes_on_the_results": {"notes": ["The free electrons' plasma energy is 2.90 eV (3.2 at 4° from c, 2.8 along b and 2.7 nearly perpendicular to the bc plane). The plasmon is given for light polarised in the direction in which the crystal conducts best. That polarisation's ε₁ first rises through zero at 0.51 eV, but with an ε₂ of 82 that is too damped to count as a plasmon. The lowest zero that is sharp, or has little loss, is the plasmon at 11.21 eV.", "Up to 8 eV, the mean ε₂ of the transitions between bands has a local peak of 4.8 at 7.0 eV. For light polarised in the direction in which the crystal conducts best, the ε₂ of the transitions between bands is already over 1 at 0.3 eV, the lowest energy that is looked at, so no onset is given. A clear window, in which it stays under 1 just above the plasmon, is looked for only where the plasmon lies under 5 eV.", "The absorption of a small sphere of it in water has no strong, clear peak between 0.5 and 5 eV, but rises to 76 μm² per μm³ by 5 eV. The sphere's plasmon needs ε₁ near −3.5 and a small ε₂.", "From 1.60 eV to 1.92 eV, ε₁ is negative for one polarisation and positive for another, and that is the widest of several such stretches. But to count as hyperbolic it has to be larger in size than ε₂ in both, and no such range is 0.05 eV wide. Within that stretch it comes nearest at 1.80 eV, where ε is −7.0 + 55i nearly perpendicular to the bc plane and 2.3 + 48i at 8° from c."]}, "run_times": {"this_property": ["r²SCAN single point with independent-particle optics (9 atoms, 675 k-points, 156 bands, k·p interpolation between the k-points): 5.2 min on 4 vCPUs (AMD EPYC)."]}}